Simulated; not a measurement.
{"formula": "PaHICl", "space_group": "R3m", "property": "plasma frequency and Fermi velocity", "method": {"name": "r²SCAN+rVV10", "program": "The DFT code and BoltzTraP2 26.3.1", "known_error": "In our tests on 28 metals, its plasma frequencies missed the measured ones by 13% in the median and were mostly too high, most of all in the magnets Fe and FeSn, at 1.7 and 2.6 times the measured."}, "notes": ["BoltzTraP2 interpolated the bands from 598 irreducible k-points. The sums over the Fermi surface are at 300 K, without spin–orbit coupling. The plasma frequency is Drude's, unscreened. All electrons are taken to have one mean free path λ, which isn't calculated. Correlations that make electrons heavier are left out.", "In reality an actinide's 5f bands are much changed by spin–orbit coupling and by correlation, which are left out, so these figures are only a rough guide wherever those bands reach the Fermi level.", "These are the figures of the magnetic order that is given, and can change much with that order.", "The remaining notes are on the crystal's structure and ground state.", "Few compounds of Pa have been made, so a missing competing phase is likelier than usual.", "A partly filled 5f shell has several states in r²SCAN, and a calculation can end in one that is up to 0.1 eV per atom above the lowest, with another gap and another ranking of the magnetic orders. In our tests, r²SCAN's volumes for metals with moments on uranium, plutonium or americium ran from 6% too small to 15% too large.", "The ground state's moments on protactinium are the spins alone, without the orbital moments that spin–orbit coupling brings. The real moments on protactinium, and their order, may be quite different, and in many such metals they vanish.", "DFT can miss strong correlation in the 5f bands of protactinium, so the real states at the Fermi level may be quite different.", "Without a U, r²SCAN+rVV10 can turn an insulating oxide or halide with moments into a metal.", "r²SCAN+rVV10 can give a metal moments that are too large, or that the real one lacks, and can choose the wrong order."], "caution": "Some of these results are doubtful; see the notes after them.", "structure": {"cell": {"a": 3.899, "c": 21.9}, "sites": [["Pa", "3a", 0, 0, 0], ["H", "3a", 0, 0, 0.3353], ["I", "3a", 0, 0, 0.7699], ["Cl", "3a", 0, 0, 0.5827]], "relaxed_in": "r²SCAN+rVV10", "starting_structure": "a calculated one from the Alexandria database"}, "values": {"plasma_frequency_eV": 0.31, "rms_fermi_velocity_1e5_m_per_s": 1.3, "resistivity_times_mean_free_path_1e-16_ohm_m2": 740, "lowest_plasma_frequency_eV": 0.03, "highest_plasma_frequency_eV": 0.38, "resistivity_times_mean_free_path_along_best_axis_1e-16_ohm_m2": 496, "resistivity_times_mean_free_path_along_worst_axis_1e-16_ohm_m2": null, "spin_polarisation_of_current_percent": 100}, "ground_state": {"method": "r²SCAN+rVV10", "program": "dft", "energy_above_hull_meV_per_atom": 11, "magnetic_order": "ferromagnetic", "kind_of_order_is_decided_in_this_method": false}, "notes_on_the_results": {"notes": ["The plasma frequency is 0.38 eV in the ab plane and 0.03 along c, with a root mean square of 0.31.", "The resistivity times λ is 496 × 10⁻¹⁶ Ω m² in the ab plane and 51000 along c, with a harmonic mean of 740. A product of over 999 isn't given as a value, since it is only rough, and the k-mesh's noise can make it far too low.", "The mean plasma frequency is 0.31 eV for the majority spin and 0.00 eV for the minority spin, which add in squares. In these sums the two spins have 0.05 and 0.00 states per eV and atom. With one relaxation time, the current's spin polarisation is 100%, in favour of the majority spin.", "A plasma frequency under 0.2 eV may be mostly the k-mesh's noise.", "In this method it has few carriers, whose number rests on a slight overlap of the bands, so these figures are only rough.", "The remaining notes are on the crystal's structure and ground state.", "The magnetic order is undecided, since the lowest states are too close to rank with confidence."]}, "run_times": {"this_property": ["r²SCAN+rVV10 single point with band energies, 5 runs (4 atoms, 2,704 k-points, spin-polarised): from 17 s (bands at 98 k-points) to 29 s (bands at 598 k-points) on 16 vCPUs (Intel Xeon), summing to 1.9 min.", "BoltzTraP2, band interpolation and Boltzmann transport, 3 runs (4 atoms, 4 bands): from 3 s (98 irreducible k-points) to 4 s (598 irreducible k-points) on 4 vCPUs (Intel Xeon), summing to 10 s.", "Together these used 32 vCPU-minutes."]}}